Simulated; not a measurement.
{"material": "amorphous SiO₂/largely crystalline HfO₂ with an oxide layer of 75% Tl and 25% Sc", "family": "dipole layers between amorphous silica and largely crystalline hafnia", "design": {"dopant": "Sc", "codopant": "Tl", "share": 75}, "added_cations_1e14_per_cm2": {"Sc": 1.81, "Tl": 5.44}, "method": "Learned potentials made this structure. NEP89 quenched the two films, and PET-MAD relaxed them, and then, with every mass set to 25 u, melted the middle of the stack at 5000 K, held it at 3200 K for 4.5 ps, cooled it to 1400 K in 9 ps and then to 100 K, and relaxed it. r²SCAN at 500 eV (PAW, Γ point, dipole correction) then relaxed it for up to 12 steps, towards 0.12 eV/Å. Atoms tagged 0 stayed where the potentials put them, and those tagged 2 moved as one body. The undoped stacks' and crystalline oxides' values were calculated beforehand in the DFT code, with the same PAW files. A threshold shift is the vacuum step of a blank, which is the same stack with a layer of HfO₂, less this stack's.", "check_against_measurements": "This method missed its check: for six elements, differences between mean shifts were 0.32 V off, where 0.25 was allowed and predicting no change gives 0.44. That supports a large change's direction, and not its size. The other quantities are unchecked. Measured with Sc alone, in other stacks: −0.05 V for a whole film of its oxide, with fixed charge taken out (Adachi et al., ECS Transactions 11(4), 157, 2007). No measured shift was compared for Tl.", "limits": "There is no silicon channel, gate metal or fixed charge, and the layer was put at the interface by hand. The potentials have no explicit long-range electrostatics. PET-MAD's energies favour large dipoles more than r²SCAN's do, so it probably exaggerates differences between layers. The slab's free faces can set its gap. The melt's height is fixed by an assumed volume for each oxide, which the added thickness mostly repeats.", "note": "This is one small glass. Its step scatters from glass to glass by 0.6 to 1.2 V, depending on the layer, so only the mean of many is a prediction. A state's shares are as the DFT code divides it among the atoms, and another division would give other shares.", "zero_of_the_shifts": "The blank only adds HfO₂ to HfO₂, which should shift nothing, yet its vacuum step lies 0.26 ± 0.05 V from that of the stack with no layer, for an unknown cause. So the zero of these shifts is unsure by about that much, and those from the blank were mostly more negative than the measured ones.", "threshold_shift_of_all_cells_V": {"mean": -1.043, "standard_error": 0.072, "cells": 125, "mean_from_the_stack_with_no_layer": -0.776}, "r2SCAN": {"vacuum_step_hafnia_less_silica_eV": -1.079, "slab_gap_eV": 3.053, "highest_filled_state_shares": {"O": 0.67, "Si": 0.0, "Hf": 0.02, "Tl": 0.3, "Sc": 0.01}, "lowest_empty_state_shares": {"O": 0.29, "Si": 0.01, "Hf": 0.04, "Tl": 0.62, "Sc": 0.04}, "threshold_shift_V": 0.081, "largest_force_left_eV_per_angstrom": 0.405, "dopants": {"Sc": {"effective_coordination_number": 4.57, "oxygen_bond_angstrom": 2.069, "share_of_its_oxygens_on_Si": 0.1, "share_of_its_oxygens_on_Hf": 0.8}, "Tl": {"effective_coordination_number": 3.53, "oxygen_bond_angstrom": 2.65, "share_of_its_oxygens_on_Si": 0.4, "share_of_its_oxygens_on_Hf": 0.6}}, "Si_O_Si_bridges": 47, "oxygens_on_one_Si": 3, "O_O_bonds": 0}, "structure_from_the_learned_potentials": {"cell_angstrom": [10.5, 10.5, 29.0], "elements": "O O Si Si Si Si O Si O O O Si O O O O O O O O Si Si Si Si O O O O O O O Si O O O O O O Si O Si O O O Si Si Si Si O O Si Si Si O O O Si O O O O O O Si Si Si O O O O O O Hf O O O Hf O Hf O O Hf Hf O Hf O O O O Hf O Hf Hf O O O O O O O O O O O O O O O O Hf O O Hf Hf O Hf O O O O Hf Hf Hf O Hf Hf Hf Hf O O O O O O Hf O O O O Hf Hf O O Hf Tl Sc Tl Sc O Tl O O O O O Tl Tl Tl", "tags": "01000011111001110101001001000010001001101101101111101111101100010011000011211122222122212221112211222121211111121222211212121221121122211211212111111111111111", "positions_angstrom": [[1.488, 1.186, 6.927], [3.706, 1.546, 9.832], [5.208, 3.607, 6.271], [2.001, 6.512, 8.492], [0.108, 1.765, 7.621], [2.524, 10.424, 6.701], [9.559, 2.956, 11.117], [8.636, 1.699, 11.672], [3.823, 3.275, 11.799], [3.272, 0.692, 12.31], [7.499, 2.855, 12.338], [10.142, 4.735, 7.921], [2.964, 9.984, 8.22], [8.106, 1.078, 10.177], [3.15, 8.444, 12.196], [7.864, 0.53, 12.732], [0.076, 7.246, 5.127], [1.082, 7.192, 12.522], [6.92, 10.474, 6.139], [5.653, 1.211, 11.52], [5.449, 0.636, 6.473], [6.545, 5.991, 6.412], [4.312, 4.801, 11.512], [3.738, 6.014, 6.136], [5.057, 3.62, 7.887], [6.602, 3.91, 10.031], [7.717, 6.801, 5.657], [5.443, 2.107, 5.794], [2.614, 6.814, 5.303], [1.752, 9.341, 5.769], [2.21, 7.106, 9.99], [5.653, 4.68, 8.951], [9.348, 0.839, 7.112], [1.266, 7.563, 7.496], [7.032, 9.388, 10.917], [9.539, 5.99, 7.101], [3.376, 6.123, 7.721], [0.303, 5.077, 11.651], [9.526, 4.506, 10.86], [9.103, 8.836, 6.242], [3.056, 9.836, 11.42], [0.318, 1.358, 9.207], [10.342, 3.314, 7.141], [10.146, 0.828, 11.858], [7.023, 4.195, 11.596], [9.23, 7.217, 6.057], [4.149, 1.751, 11.388], [6.459, 10.407, 12.132], [4.468, 5.196, 9.947], [9.278, 4.666, 9.271], [0.226, 0.273, 10.448], [4.172, 0.146, 9.098], [2.402, 7.132, 11.596], [8.246, 5.26, 11.561], [9.688, 9.52, 10.136], [9.928, 6.152, 14.232], [0.531, 5.754, 13.122], [7.96, 9.428, 8.336], [1.632, 10.012, 10.698], [4.286, 9.629, 10.341], [6.523, 4.466, 5.845], [3.907, 4.44, 5.708], [3.986, 0.092, 5.954], [8.13, 9.98, 9.852], [1.427, 7.761, 5.879], [8.323, 10.082, 6.91], [5.733, 4.911, 12.304], [3.28, 5.868, 12.102], [5.176, 6.732, 5.946], [1.083, 5.178, 8.532], [6.45, 5.825, 8.063], [5.37, 0.556, 8.093], [7.269, 1.384, 19.719], [4.011, 10.214, 18.199], [7.499, 4.116, 22.05], [1.924, 7.032, 16.22], [5.8, 9.189, 18.043], [5.434, 2.397, 19.359], [7.5, 7.897, 23.429], [0.504, 6.65, 21.848], [3.999, 4.122, 22.06], [5.75, 5.232, 22.334], [3.998, 7.9, 23.435], [9.236, 0.428, 20.153], [5.75, 10.488, 22.342], [0.499, 4.121, 22.06], [9.249, 1.351, 23.822], [5.828, 5.416, 20.247], [2.248, 1.356, 23.829], [3.999, 2.652, 23.453], [5.75, 1.353, 23.82], [0.574, 7.017, 19.703], [9.257, 9.504, 18.544], [0.213, 3.252, 19.144], [2.25, 9.048, 23.866], [2.249, 3.8, 23.873], [7.836, 3.037, 18.766], [2.162, 0.147, 20.277], [9.246, 3.796, 23.871], [0.502, 9.375, 22.05], [3.992, 1.403, 21.866], [7.757, 8.161, 18.009], [2.248, 6.606, 23.813], [5.767, 7.888, 19.731], [7.498, 1.398, 21.864], [7.427, 5.547, 18.166], [0.56, 5.664, 18.17], [9.301, 8.135, 20.049], [9.247, 5.566, 20.139], [7.563, 6.913, 19.71], [0.123, 0.502, 17.965], [3.987, 6.651, 21.849], [0.723, 5.436, 15.877], [0.501, 7.898, 23.434], [5.751, 9.044, 23.861], [2.249, 10.494, 22.347], [7.499, 9.371, 22.043], [4.265, 7.651, 17.709], [2.411, 7.876, 19.483], [3.998, 9.375, 22.05], [2.448, 8.595, 17.38], [0.499, 2.651, 23.454], [3.958, 0.991, 19.699], [9.25, 6.601, 23.801], [0.657, 1.374, 19.649], [9.249, 5.232, 22.333], [2.249, 5.238, 22.338], [4.072, 6.685, 19.588], [5.766, 0.049, 20.236], [5.752, 3.798, 23.872], [1.903, 3.947, 16.584], [2.8, 9.72, 15.762], [5.748, 6.604, 23.8], [0.501, 1.403, 21.867], [7.499, 2.649, 23.45], [2.212, 5.453, 20.21], [7.451, 0.156, 18.17], [9.248, 9.041, 23.859], [2.553, 2.314, 19.043], [9.229, 4.433, 18.367], [9.251, 10.488, 22.343], [5.599, 9.662, 13.232], [7.498, 6.644, 21.846], [2.115, 4.19, 18.543], [3.973, 7.025, 14.828], [5.936, 4.206, 18.724], [9.183, 8.572, 12.853], [4.629, 10.257, 14.943], [0.403, 8.401, 18.05], [7.563, 6.669, 15.745], [4.047, 4.959, 18.364], [5.874, 9.265, 16.101], [9.474, 4.549, 16.428], [5.106, 1.604, 15.222], [1.571, 4.941, 14.059], [4.224, 3.713, 15.118], [7.493, 1.539, 15.374], [1.092, 1.277, 15.678]]}, "structure_after_r2SCAN": {"cell_angstrom": [10.5, 10.5, 29.0], "elements": "O O Si Si Si Si O Si O O O Si O O O O O O O O Si Si Si Si O O O O O O O Si O O O O O O Si O Si O O O Si Si Si Si O O Si Si Si O O O Si O O O O O O Si Si Si O O O O O O Hf O O O Hf O Hf O O Hf Hf O Hf O O O O Hf O Hf Hf O O O O O O O O O O O O O O O O Hf O O Hf Hf O Hf O O O O Hf Hf Hf O Hf Hf Hf Hf O O O O O O Hf O O O O Hf Hf O O Hf Tl Sc Tl Sc O Tl O O O O O Tl Tl Tl", "tags": "01000011111001110101001001000010001001101101101111101111101100010011000011211122222122212221112211222121211111121222211212121221121122211211212111111111111111", "positions_angstrom": [[1.488, 1.186, 6.927], [3.74, 1.56, 9.801], [5.208, 3.607, 6.271], [2.001, 6.512, 8.492], [0.108, 1.765, 7.621], [2.524, 10.424, 6.701], [9.578, 2.92, 11.148], [8.631, 1.666, 11.669], [3.857, 3.299, 11.724], [3.178, 0.746, 12.246], [7.498, 2.824, 12.306], [10.142, 4.735, 7.921], [2.964, 9.984, 8.22], [8.084, 1.064, 10.174], [3.023, 8.514, 12.222], [7.892, 0.511, 12.725], [0.076, 7.246, 5.127], [1.196, 6.94, 12.683], [6.92, 10.474, 6.139], [5.609, 1.182, 11.622], [5.449, 0.636, 6.473], [6.545, 5.991, 6.412], [4.358, 4.814, 11.487], [3.738, 6.014, 6.136], [5.057, 3.62, 7.887], [6.63, 3.891, 9.988], [7.717, 6.801, 5.657], [5.443, 2.107, 5.794], [2.614, 6.814, 5.303], [1.752, 9.341, 5.769], [2.186, 7.08, 10.021], [5.653, 4.68, 8.951], [9.348, 0.839, 7.112], [1.266, 7.563, 7.496], [6.983, 9.396, 10.971], [9.539, 5.99, 7.101], [3.376, 6.123, 7.721], [0.404, 5.053, 11.405], [9.557, 4.452, 10.799], [9.103, 8.836, 6.242], [2.993, 9.868, 11.395], [0.284, 1.355, 9.203], [10.342, 3.314, 7.141], [10.141, 0.792, 11.847], [7.063, 4.163, 11.539], [9.23, 7.217, 6.057], [4.129, 1.761, 11.37], [6.444, 10.404, 12.238], [4.487, 5.216, 9.927], [9.242, 4.592, 9.228], [0.188, 0.254, 10.42], [4.172, 0.146, 9.098], [2.428, 7.129, 11.641], [8.307, 5.21, 11.55], [9.635, 9.497, 10.155], [10.287, 5.416, 14.261], [0.779, 5.362, 12.983], [7.96, 9.428, 8.336], [1.594, 9.997, 10.622], [4.254, 9.637, 10.352], [6.523, 4.466, 5.845], [3.907, 4.44, 5.708], [3.986, 0.092, 5.954], [8.074, 9.961, 9.873], [1.427, 7.761, 5.879], [8.323, 10.082, 6.91], [5.797, 4.895, 12.242], [3.461, 5.974, 12.097], [5.176, 6.732, 5.946], [1.083, 5.178, 8.532], [6.45, 5.825, 8.063], [5.37, 0.556, 8.093], [7.978, -0.033, 19.321], [4.751, 8.939, 17.736], [8.185, 2.592, 21.593], [2.654, 5.804, 15.911], [6.511, 7.781, 17.814], [6.2, 1.047, 19.27], [8.186, 6.373, 22.972], [1.191, 5.127, 21.39], [4.686, 2.598, 21.602], [6.436, 3.709, 21.876], [4.684, 6.376, 22.978], [9.941, -1.05, 19.738], [6.436, 8.965, 21.884], [1.186, 2.597, 21.602], [9.935, -0.172, 23.365], [6.487, 3.88, 19.752], [2.935, -0.168, 23.372], [4.685, 1.128, 22.996], [6.436, -0.17, 23.362], [1.239, 5.539, 19.296], [9.904, 8.004, 18.182], [0.889, 1.774, 18.598], [2.936, 7.525, 23.409], [2.936, 2.277, 23.415], [8.528, 1.506, 18.182], [2.891, -1.284, 19.803], [9.932, 2.273, 23.414], [1.188, 7.851, 21.592], [4.678, -0.121, 21.409], [8.362, 6.722, 17.689], [2.934, 5.082, 23.356], [6.43, 6.388, 19.412], [8.184, -0.125, 21.407], [8.081, 4.025, 17.713], [1.196, 4.246, 17.722], [9.952, 6.616, 19.667], [9.92, 4.032, 19.682], [8.195, 5.366, 19.267], [0.803, -0.99, 17.547], [4.674, 5.127, 21.392], [1.401, 4.286, 15.484], [1.188, 6.375, 22.977], [6.438, 7.52, 23.404], [2.936, 8.97, 21.89], [8.186, 7.847, 21.586], [4.948, 6.347, 17.378], [3.08, 6.404, 19.129], [4.684, 7.852, 21.592], [3.076, 7.305, 17.126], [1.186, 1.128, 22.997], [4.66, -0.326, 19.266], [9.937, 5.078, 23.344], [1.352, -0.082, 19.186], [9.936, 3.708, 21.876], [2.935, 3.715, 21.881], [4.76, 5.196, 19.15], [6.463, -1.444, 19.722], [6.439, 2.274, 23.415], [2.57, 2.725, 16.024], [3.315, 8.69, 15.64], [6.434, 5.08, 23.343], [1.187, -0.12, 21.41], [8.186, 1.126, 22.993], [2.885, 3.937, 19.734], [8.18, -1.262, 17.782], [9.934, 7.518, 23.402], [3.233, 0.903, 18.545], [9.883, 2.977, 17.874], [9.937, 8.964, 21.885], [5.675, 9.733, 13.455], [8.184, 5.121, 21.388], [2.762, 2.767, 18.021], [5.116, 6.309, 14.677], [6.551, 2.644, 18.133], [9.351, 8.654, 12.848], [5.173, 9.637, 15.491], [1.07, 6.948, 17.725], [8.248, 4.402, 14.882], [4.696, 3.536, 17.839], [6.484, 8.208, 15.845], [10.16, 3.19, 15.921], [5.918, 0.895, 16.218], [1.879, 4.307, 13.527], [4.918, 2.706, 14.917], [8.236, 0.238, 15.594], [1.479, -0.328, 15.161]]}, "run_times": ["melt and quench of 2 cells with the learned potential PET-MAD, 64 runs (158 atoms): 2,250 to 5,019 s each on 4 vCPUs (AMD EPYC, Intel Xeon).", "r²SCAN relaxation, 125 runs (158 atoms): 89 to 966 s each on 16 vCPUs (AMD EPYC, Intel Xeon).", "HSE06 single point, 4 runs (158 atoms): 521 to 695 s each on 16 vCPUs (AMD EPYC, Intel Xeon)."]}